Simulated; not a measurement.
{"formula": "Te", "space_group": "P3_121", "property": "relaxed structure and ground state", "method": {"name": "r²SCAN+D4", "program": "dft", "in_general": "The crystal is relaxed with density functional theory in a plane-wave PAW code, using r²SCAN+D4, with spin. That is r²SCAN, a meta-GGA functional, with the D4 correction for dispersion forces. DFT starts from a learned potential's guess (PET-MAD or PET-OMat) where that lies near the starting structure, and from the starting structure too where the guess goes far. A few collinear magnetic orders are tried wherever a moment survives, and the relaxation keeps the starting symmetry unless such an order lowers it. All this is at 0 K, for perfectly ordered crystals, without zero-point energy, spin–orbit coupling or a Hubbard U. D4 adds an attraction between pairs of atoms, whose strength goes by their elements, their numbers of neighbours and their estimated charges, and a term for triples. For many elements the pairs' strength can change abruptly with the number of neighbours, which put steps of up to 40 meV per atom in the energies of their measured crystals as we scaled the cells. Such steps turned up with Be, Na, Mg, K, Ca, Cr, Mn, Fe, Co, Ni, Rb, Sr, Tc, Ru, Pd, In, Sn, Cs, Ba, Eu, Re, Os, Tl and Pb, though seldom with some of them. Smaller ones, of up to about 7 meV per atom, also turned up with some of the other elements, most often Mo and W.", "caveats": ["Spin–orbit coupling, which is left out, may narrow or close this gap. In our tests on 257 tellurides, pooled over methods from PBE and r²SCAN to hybrids and G₀W₀, it took 0.2 eV off the gap in the median, and up to 0.6."]}, "values": {"volume_Å3_per_atom": 34.85, "density_g_per_cm3": 6.08, "formation_energy_eV_per_atom": 0.0, "band_gap_eV": 0.4, "least_direct_gap_eV": 0.42, "magnetic_order": "none"}, "structure": {"cell": {"a": 4.512, "c": 5.929}, "sites": [["Te", "3a", 0.261, 0, "1/3"]], "relaxed_in": "r²SCAN+D4", "starting_structure": "a measured one from the Crystallography Open Database", "before_relaxation": {"space_group": "P3_121", "cell": {"a": 4.457, "c": 5.929}, "sites": [["Te", "3a", 0.2633, 0, "1/3"]]}}, "measured": ["Measured at an unlisted temperature: a = 4.457 Å and c = 5.929 Å (Cherin and Unger, Acta Crystallographica 23, 670, 1967; COD 2310839). The relaxed volume is 2.5% larger. In the measured cell, the relaxed fractional coordinates put every atom within 0.01 Å of its measured place."], "notes_on_the_results": {"notes": ["Relaxed Te: space group P3_121, 3 atoms in the primitive cell, 34.85 Å³ per atom, 6.08 g/cm³", "Neighbours: Te has 2 Te at 2.84 Å (103° apart).", "The strongest bonds, judged by their lengths, form chains, and the shortest contact between those is Te–Te at 3.53 Å.", "Formation energy: 0.000 eV per atom, from trigonal Te (space group P3_121).", "Magnetism: no moments survive from a start with parallel spins.", "Band gap (r²SCAN+D4): 0.40 eV, indirect, from a point near k = (0.33, 0.33, 0.47) to H. At their nearest, the two edges' k-points lie 0.03 Å⁻¹ apart. The least direct gap is 0.42 eV, at a point near k = (0.33, 0.33, 0.49). Spin–orbit coupling, which is left out, may narrow or close this gap. In our tests on 257 tellurides, pooled over methods from PBE and r²SCAN to hybrids and G₀W₀, it took 0.2 eV off the gap in the median, and up to 0.6. Here k is in the reciprocal axes of the conventional cell."]}, "run_times": {"this_calculation": ["r²SCAN+D4 single point (3 atoms, 100 k-points, spin-polarised): 4 s on 4 vCPUs (AMD EPYC 9R45).", "r²SCAN+D4 relaxation, 2 runs (3 atoms): 8 s (448 k-points, 4 steps) and 10 s (240 k-points, 9 steps) on 4 vCPUs (AMD EPYC 9R45).", "r²SCAN+D4 single point with band energies, 4 runs (3 atoms, 288 k-points): from 4 s (bands at 13 k-points) to 13 s (bands at 133 k-points) on 4 vCPUs, summing to 31 s.", "Together these used 3.5 vCPU-minutes."]}}